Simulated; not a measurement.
{"title": "On ZnF₂(110), one Zn atom takes 1 OH in exchange for the surface's halide", "sort": "ligand exchange", "process": "A model of a step in thermal atomic layer etching. Materials and reagents are varied systematically, so this pair needn't be a known or workable etch.", "surface": "ZnF₂(110). The reacting atom is one of the top Zn atoms, chosen for its low coordination. It starts with 5 F as neighbours, of which no F is terminal.", "notation": "Each energy is that of its equation's right side less the left, so it's negative where energy is released. What isn't in square brackets is a gas.", "series": [{"series": "On fluorides and fluorinated surfaces, a metal atom takes 1 OH in exchange for the surface's halide", "what_changes": "the surface", "here": "ZnF₂(110)"}, {"series": "On ZnF₂(110), one Zn atom takes 1 of an anionic ligand in exchange for the surface's halide", "what_changes": "the ligand", "here": "OH"}, {"series": "On ZnF₂(110), one Zn atom takes one OH after another", "what_changes": "their number", "here": 1}], "method": {"slab": "The slab was cut from the crystal, at r²SCAN+rVV10's lattice, as a stoichiometric and nonpolar one whose ending the learned potential PET-MAD chose. Both its sides were relaxed in r²SCAN+rVV10 before its lowest atoms were held. For this record DFT relaxed all but the 40 held atoms of the slab's 144 (Zn₄₈F₉₆), in a periodic cell of 13.24 by 14.13 Å at 62° (1.65 nm²) that is 30 Å high.", "dft": "Plane-wave PAW DFT in our DFT code, with a cutoff of 570 eV (around which the plane waves fade out), the Γ point alone, Gaussian smearing of 0.02 eV and a dipole correction. Each gas is one molecule in a box, at the same cutoff. Structures were converged on r²SCAN+rVV10's own forces, to 0.03 eV/Å unless a doubt says otherwise, by our optimiser, in which a learned potential only chooses the next point. Each energy is then a single point with a search for lower electronic states, magnetic ones included. The values in HSE06-D3(BJ), rev-vdW-DF2, RPBE and ωB97M-V are such single points on r²SCAN+rVV10's structures, and not those methods' own minima or saddles. RPBE has no dispersion term, so can put a state that dispersion binds, as it does a large adsorbed molecule, far too high.", "search": "Each changed surface was searched with the potential PET-MAD-S 1.6, learned from r²SCAN without spin, with D3(BJ) added, in 144 to 624 relaxations from random starts, short hot dynamics, ligands placed anew and hops of anions. Only forms in which every ligand is whole and bonded to the reacting atom, and no other metal atom has moved by over 1.6 Å, were counted. Those counts include a deeper search, from new starts and with more moves of anions, for the surface without its Zn atom and 2 F. The vacancy was also searched without the limit on moves. Molecules' shapes and spins were searched with the learned potential OrbMol-v2. DFT relaxed the lowest one or few of each, and its own lowest is given. A lower form may exist.", "crystal": "The bulk crystal is ZnF₂ in the space group P4_2/mnm, relaxed in r²SCAN+rVV10, with a 5×5×7 mesh of k-points."}, "known_errors": ["This sort missed our check against the temperatures at which chlorosilanes and TiCl₄ begin to etch fluoride powders, which tests only an order. Over 17 cases, the energy of an atom's whole removal from one flat face in r²SCAN+rVV10 put 28 of 38 like pairs (74%) in the measured order, where the mark was 75% and chance gives 50%. Those cases rest on seven slabs, and no other ligand or sort of surface was tested.", "A search with twice the effort and another seed led DFT to a form of one of the changed surfaces over 0.1 eV lower in 11 of 46 repeated cases (by up to 1.33 eV). Those repeats were made without any deeper search. On halides, slabs with 1.5 to 2.1 times the atoms changed 12 cases' energies by 0.076 eV on average (2.1% of their mean size), and by at most 0.22. VASP, on the same structures and where it found the same total moments, changed 26 cases' energies by 0.035 eV on average (1.3% of their mean size), and by at most 0.18. A finer k-mesh changed 24 cases' energies by 0.007 eV on average (0.2% of their mean size), and by at most 0.08.", "With two or more ligands on the atom, one search alone can miss a far lower form. ", "Molecules and crystals passed our check of the changes between like cases, against measured or tabulated enthalpies, which include the vibrations that these energies lack. r²SCAN+rVV10's mean errors, with their shares of the enthalpies' mean size, were 0.17 eV (5%) for 19 sublimations of halides, 0.10 eV (9%) for 13 gaseous dimers and adducts, 0.31 eV (33%) for 9 gas reactions that each exchange two to four F for Cl (half of it from InF₃ alone) and 0.33 eV (35%) for 4 reactions that form gaseous acetylacetonates. In the first two groups its values mostly lie above the enthalpies. On r²SCAN+rVV10's structures the four shares were 4, 8, 50 and 52% in HSE06-D3(BJ); 11, 10, 39 and 46% in rev-vdW-DF2; 43, 42, 41 and 53% in RPBE; 4, 5, 35 and 24% in ωB97M-V.", "Energies are electronic ones, extrapolated to no smearing, with no zero-point, thermal or entropy terms and no spin–orbit coupling. They hold for this slab and coverage, and the slab's size wasn't varied for this case.", "These are differences between minima. No barrier was calculated, nor any decomposition of the ligands, and each gas is the one written molecule, though some would condense or form larger ones."], "values": [{"quantity": "energy to take up the last ligand from its acid", "definition": "[the starting surface] + H₂O → [the surface with 1 OH on its Zn atom and 1 F fewer] + HF", "eV": {"r²SCAN+rVV10": 0.05, "HSE06-D3(BJ)": 0.02, "rev-vdW-DF2": -0.03, "RPBE": 0.1, "ωB97M-V": 0.03}, "agreement": "The 4 methods with dispersion lie on both sides of zero, and span 0.08 eV. RPBE, without dispersion, has the same sign as r²SCAN+rVV10."}, {"quantity": "energy for the atom to leave with its ligands", "definition": "[the surface with 1 OH on its Zn atom and 1 F fewer] → [the surface without its Zn atom and 2 F] + ZnF(OH)", "eV": {"r²SCAN+rVV10": 4.27, "HSE06-D3(BJ)": 3.85, "rev-vdW-DF2": 3.38, "RPBE": 2.02, "ωB97M-V": 4.12}, "agreement": "The 4 methods with dispersion agree on the sign, and span 0.89 eV, or 21% of r²SCAN+rVV10's value. RPBE, without dispersion, has the same sign as r²SCAN+rVV10."}, {"quantity": "energy for the atom to leave as its plain halide", "definition": "[the starting surface] → [the surface without its Zn atom and 2 F] + ZnF₂", "eV": {"r²SCAN+rVV10": 4.03, "HSE06-D3(BJ)": 3.59, "rev-vdW-DF2": 3.09, "RPBE": 1.83, "ωB97M-V": 3.85}, "agreement": "The 4 methods with dispersion agree on the sign, and span 0.94 eV, or 23% of r²SCAN+rVV10's value. RPBE, without dispersion, has the same sign as r²SCAN+rVV10."}, {"quantity": "energy of the whole removal from this site", "definition": "[the starting surface] + H₂O → [the surface without its Zn atom and 2 F] + ZnF(OH) + HF", "eV": {"r²SCAN+rVV10": 4.31, "HSE06-D3(BJ)": 3.87, "rev-vdW-DF2": 3.35, "RPBE": 2.12, "ωB97M-V": 4.15}, "agreement": "The 4 methods with dispersion agree on the sign, and span 0.96 eV, or 22% of r²SCAN+rVV10's value. RPBE, without dispersion, has the same sign as r²SCAN+rVV10."}, {"quantity": "energy of the vacancy's healing", "definition": "[the surface without its Zn atom and 2 F] → [the surface without its Zn atom and 2 F, with its other metal atoms free to change sites]", "eV": {"HSE06-D3(BJ)": -0.65, "rev-vdW-DF2": -0.64, "RPBE": -0.57, "ωB97M-V": -0.68}}, {"quantity": "energy of the whole removal from the bulk crystal", "definition": "[one Zn atom's share of the bulk crystal] + H₂O → ZnF(OH) + HF", "eV": {"r²SCAN+rVV10": 3.14, "HSE06-D3(BJ)": 2.86, "rev-vdW-DF2": 2.43, "RPBE": 1.56, "ωB97M-V": 3.02}, "agreement": "The 4 methods with dispersion agree on the sign, and span 0.71 eV, or 23% of r²SCAN+rVV10's value. RPBE, without dispersion, has the same sign as r²SCAN+rVV10."}], "notes": ["The energies of leaving and removal are to the vacancy at the atom's own site. Adding the energy of healing gives them once its neighbours have moved."], "states": {"about": "All of these are r²SCAN+rVV10's, unless a key names another method. An atom's number is its place in the cell, and a bonded neighbour is any atom within about 1.3 times the sum of the covalent radii. A slab's gap and edges are those of the whole thin slab at its k-points, surface states and underside included, so they aren't the material's own. Where a molecule has no bound empty level, its LUMO is a state of its box. The dipole is the whole cell's, and is positive where its positive end is on top. Numbers differ from state to state. Positions are those of the reacting atom, its ligands and their bonded neighbours, or of the atoms around a vacancy, with the vacuum along +z.", "each": [{"state": "the starting surface", "formula": "Zn₄₈F₉₆", "bonded_neighbours_Å": {"Zn43": "F87 1.96, F100 2.00, F120 2.00, F97 2.00, F123 2.00"}, "bonds_that_tie_it_to_the_surface_Å": {"Zn43": [1.96, 2.0, 2.0, 2.0, 2.0]}, "bader_charges_e": {"Zn43": 1.52}, "gap_eV": {"r²SCAN+rVV10": 3.79, "HSE06-D3(BJ)": 5.55}, "band_edges_from_the_vacuum_eV": {"r²SCAN+rVV10": {"highest_filled": -8.34, "lowest_empty": -4.55}, "HSE06-D3(BJ)": {"highest_filled": -9.63, "lowest_empty": -4.08}}, "dipole_e_Å": -0.05, "positions_Å": "Zn43 9.98 6.24 13.81; F87 9.83 6.24 11.85; F97 11.22 4.68 13.87; F100 11.22 7.80 13.88; F120 8.77 4.68 14.12; F123 8.77 7.80 14.12"}, {"state": "the surface with 1 OH on its Zn atom and 1 F fewer", "formula": "Zn₄₈HOF₉₅", "other_starts_relaxed_by_dft_lie_higher_by_eV": [0.07, 0.17, 0.28], "bonded_neighbours_Å": {"Zn43": "F87 1.97, F97 2.00, F100 2.03, F120 2.04, O144 1.99"}, "bonds_that_tie_it_to_the_surface_Å": {"Zn43": [1.97, 2.0, 2.03, 2.04]}, "ligands'_bonds_to_metal_atoms_Å": ["OH: O144–Zn38 2.18, O144–Zn43 1.99, O144–Zn44 1.99"], "rise_from_its_starting_place_Å": 0.02, "bader_charges_e": {"Zn43": 1.49, "O144": -1.22, "sum over the ligands": -0.61}, "gap_eV": {"r²SCAN+rVV10": 3.81, "HSE06-D3(BJ)": 5.57}, "band_edges_from_the_vacuum_eV": {"r²SCAN+rVV10": {"highest_filled": -8.17, "lowest_empty": -4.36}, "HSE06-D3(BJ)": {"highest_filled": -9.46, "lowest_empty": -3.88}}, "dipole_e_Å": 0.15, "positions_Å": "Zn38 6.71 7.80 13.92; Zn43 9.97 6.27 13.83; Zn44 9.97 9.34 13.83; F87 9.79 6.24 11.87; F97 11.21 4.71 13.87; F100 11.29 7.80 13.67; F120 8.76 4.66 14.13; O144 8.84 7.80 14.40; H145 8.63 7.80 15.35"}, {"state": "H₂O", "formula": "H₂O", "bonded_neighbours_Å": {"H1": "O2 0.96"}, "bader_charges_e": {"H1": 0.57, "O2": -1.14}}, {"state": "HF", "formula": "HF", "bonded_neighbours_Å": {"H1": "F2 0.92"}, "bader_charges_e": {"H1": 0.72, "F2": -0.72}}, {"state": "the surface without its Zn atom and 2 F", "formula": "Zn₄₇F₉₄", "other_starts_relaxed_by_dft_lie_higher_by_eV": [0.1, 0.11], "bonded_neighbours_Å": {"F86": "Zn15 1.92, Zn17 1.93", "F96": "Zn42 1.90, Zn22 1.92", "F99": "Zn24 1.90, Zn43 1.91", "F119": "Zn42 1.91, Zn36 1.92", "Zn43": "F128 1.88, F99 1.91, F90 1.99, F124 2.08, F102 2.10", "Zn36": "F131 1.91, F119 1.92, F121 1.96, F118 2.06, F120 2.14", "Zn38": "F128 1.93, F132 1.93, F131 1.95, F123 2.15, F122 2.17, F121 2.22", "Zn22": "F127 1.92, F96 1.92, F97 1.97, F94 2.00, F95 2.18"}, "gap_eV": {"r²SCAN+rVV10": 3.79, "HSE06-D3(BJ)": 5.56}, "dipole_e_Å": 0.13, "positions_Å": "Zn22 13.20 4.50 13.74; Zn36 6.74 4.86 13.82; Zn38 6.72 7.88 14.09; Zn43 10.00 9.27 13.84; F86 9.79 6.23 11.87; F96 11.29 4.52 13.95; F99 11.41 7.98 13.91; F119 8.34 4.06 14.52"}, {"state": "ZnF(OH)", "formula": "ZnHOF", "bonded_neighbours_Å": {"Zn1": "F2 1.72, O3 1.74"}, "bader_charges_e": {"Zn1": 1.28, "F2": -0.7, "O3": -1.15}, "homo_lumo_gap_eV": {"r²SCAN+rVV10": 5.47, "HSE06-D3(BJ)": 6.62}, "positions_Å": "Zn1 8.10 8.30 7.79; F2 8.52 8.30 6.12; O3 7.71 8.43 9.48; H4 7.47 7.59 9.88"}, {"state": "ZnF₂", "formula": "ZnF₂", "bonded_neighbours_Å": {"Zn1": "F3 1.71, F2 1.71"}, "bader_charges_e": {"Zn1": 1.36, "F3": -0.68}}, {"state": "the surface without its Zn atom and 2 F, with its other metal atoms free to change sites", "formula": "Zn₄₇F₉₄", "other_starts_relaxed_by_dft_lie_higher_by_eV": [0.11], "bonded_neighbours_Å": {"Zn38": "F122 1.93, F86 1.97, F96 2.01, F120 2.03, F131 2.03", "F86": "Zn38 1.97, Zn15 2.03, Zn17 2.03", "F96": "Zn42 1.98, Zn38 2.01, Zn22 2.12", "F120": "Zn24 2.03, Zn43 2.03, Zn38 2.03", "Zn43": "F122 1.93, F90 1.97, F101 2.01, F120 2.03, F123 2.03", "Zn42": "F82 1.96, F96 1.98, F115 2.00, F93 2.01, F131 2.02", "Zn24": "F128 1.94, F127 1.94, F120 2.03, F98 2.03, F99 2.14, F97 2.14", "Zn36": "F119 1.88, F130 1.91, F117 2.01, F118 2.07, F131 2.07"}, "gap_eV": {"r²SCAN+rVV10": 3.79, "HSE06-D3(BJ)": 5.55}, "dipole_e_Å": 0.3}]}, "run_times": ["r²SCAN+rVV10 relaxation in our DFT code, with the learned potential PET-MAD choosing the steps, 10 runs (141 to 145 atoms): 34 to 125 s each on 16 vCPUs (AMD EPYC, Intel Xeon).", "r²SCAN+rVV10 single point in our DFT code, with a search for lower electronic states, 10 runs (141 to 145 atoms): 64 to 220 s each on 16 vCPUs (AMD EPYC, Intel Xeon).", "search for low forms with the learned potential PET-MAD and D3(BJ), 4 runs (141 to 145 atoms): 2,088 to 4,785 s each on 16 vCPUs (AMD EPYC, Intel Xeon).", "search for low forms with the learned potential PET-MAD and D3(BJ), 2 runs (141 to 144 atoms): 1,988 to 2,667 s each on 32 vCPUs (AMD EPYC, Intel Xeon).", "rev-vdW-DF2 single point in our DFT code, with a search for lower electronic states, 4 runs (141 to 145 atoms): 45 to 72 s each on 16 vCPUs (AMD EPYC).", "RPBE single point in our DFT code, with a search for lower electronic states, 4 runs (141 to 145 atoms): 33 to 57 s each on 16 vCPUs (AMD EPYC).", "HSE06-D3(BJ) single point in our DFT code, with a search for lower electronic states, 2 runs (141 to 144 atoms): 16 to 18 s each on one H200.", "ωB97M-V single point in our DFT code, with a search for lower electronic states, 2 runs (141 to 144 atoms): 42 to 44 s each on one H200.", "HSE06-D3(BJ) single point in our DFT code, with a search for lower electronic states, 2 runs (141 to 145 atoms): 18 s each on one H100.", "ωB97M-V single point in our DFT code, with a search for lower electronic states, 2 runs (141 to 145 atoms): 42 to 48 s each on one H100.", "search for a molecule's low forms with the learned potential OrbMol-v2, 4 runs (2 to 4 atoms): 8 to 16 s each on 8 vCPUs (AMD EPYC, Intel Xeon).", "r²SCAN+rVV10 relaxation of a molecule in our DFT code, with the learned potential OrbMol-v2 choosing the steps, 4 runs (2 to 4 atoms): 12 to 23 s each on 16 vCPUs (AMD EPYC).", "r²SCAN+rVV10 single point of a molecule in our DFT code, with a search for lower electronic states, 4 runs (2 to 4 atoms): 30 to 85 s each on 8 vCPUs (AMD EPYC, Intel Xeon).", "rev-vdW-DF2 single point of a molecule in our DFT code, with a search for lower electronic states, 4 runs (2 to 4 atoms): 16 to 62 s each on 8 vCPUs (AMD EPYC, Intel Xeon).", "RPBE single point of a molecule in our DFT code, with a search for lower electronic states, 4 runs (2 to 4 atoms): 9 to 37 s each on 8 vCPUs (AMD EPYC, Intel Xeon).", "HSE06-D3(BJ) single point of a molecule in our DFT code, with a search for lower electronic states, 4 runs (2 to 4 atoms): 19 to 77 s each on 8 vCPUs (AMD EPYC, Intel Xeon).", "ωB97M-V single point of a molecule in our DFT code, with a search for lower electronic states, 4 runs (2 to 4 atoms): 60 to 314 s each on 8 vCPUs (AMD EPYC, Intel Xeon).", "r²SCAN+rVV10 single point of the bulk crystal in our DFT code, with a search for lower electronic states (6 atoms): 3 s on 16 vCPUs (AMD EPYC).", "rev-vdW-DF2 single point of the bulk crystal in our DFT code, with a search for lower electronic states (6 atoms): 4 s on 16 vCPUs (AMD EPYC).", "RPBE single point of the bulk crystal in our DFT code, with a search for lower electronic states (6 atoms): 3 s on 16 vCPUs (AMD EPYC).", "HSE06-D3(BJ) single point of the bulk crystal in our DFT code, with a search for lower electronic states (6 atoms): 47 s on 16 vCPUs (AMD EPYC).", "ωB97M-V single point of the bulk crystal in our DFT code, with a search for lower electronic states (6 atoms): 15 s on one H200."]}